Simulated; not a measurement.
{"formula": "BaAcGaS4", "space_group": "P2_1/m", "property": "Bader charges", "method": {"name": "r²SCAN+rVV10, with Bader's analysis of the density", "program": "our DFT code", "known_error": "In our tests on over 100 crystals, our DFT code's and VASP's mean charges of an element differed by 0.01 e in the median, and by about 0.3 e at most, in perchlorates, where our DFT code's match a calculation with all the electrons."}, "notes": ["A Bader charge is not an oxidation state: in a salt it's usually smaller, and in an alloy it also counts how the atoms share the space.", "Our own script averages the atoms' charges, and gives any maximum of the density on a bond between two like atoms of a non-metal or metalloid to those atoms.", "The values leave out spin–orbit coupling.", "The remaining notes are on the crystal's structure and ground state.", "The gap in r²SCAN+rVV10 is typically 20 to 30% too narrow, by our tests."], "values": {"mean_charges_e": {"Ba": 1.54, "Ga": 1.25, "Ac": 2.09, "S": -1.22}, "mean_basin_volumes_Å3": {"Ba": 27.0, "Ga": 11.6, "Ac": 24.1, "S": 30.6}}, "structure": {"cell": {"a": 6.741, "b": 6.71, "c": 8.627, "beta": 108.16}, "sites": [["Ba", "2e", 0.23, 0.25, 0.4314], ["Ga", "2e", 0.7188, 0.25, 0.8036], ["Ac", "2e", 0.2718, 0.25, 0.9457], ["S", "2e", 0.9042, 0.25, 0.0743], ["S", "2e", 0.9152, 0.25, 0.6347], ["S", "4f", 0.4937, 0.5081, 0.755]], "relaxed_in": "r²SCAN+rVV10", "starting_structure": "a calculated one from the Alexandria database"}, "ground_state": {"method": "r²SCAN+rVV10", "program": "our DFT code", "energy_above_hull_meV_per_atom": 0, "magnetic_order": "none"}, "run_times": {"this_property": ["Our DFT code, r²SCAN+rVV10 single point with Bader charges (14 atoms, 96 k-points): 17 s on 16 vCPUs (AMD EPYC)."]}}